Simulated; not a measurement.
{"material": "ScPd₂Ga on CdS(0001)", "family": "metallic compounds on III–V and II–VI semiconductors", "design": {"semiconductor": "CdS", "face": "(0001)", "contact": "ScPd2Ga"}, "name": "ScPd₂Ga on CdS(0001)", "semiconductor": "CdS", "semiconductor_face": "(0001)", "contact": "ScPd2Ga", "contact_structure": "relaxed from COD 1523491", "contact_space_group": "Fm-3m", "spin": "none, so any magnetic order is left out", "terminating_element": null, "segregated_element": null, "method": "Periodic cells of alternating semiconductor and contact, each with two interfaces and its own orientation of the contact, which takes the strain. The learned potential PET-MAD chose each cell's endings and arrangement. Our DFT code then relaxed all but the semiconductor's middle in r²SCAN (PAW, 480 eV). A barrier joins r²SCAN's Fermi level to the bulk's HSE06 band edges through the electrostatic potential in that middle, with spin–orbit coupling in the valence edge. It is the named face's, and the interface energy is the mean of that face's and the opposite one's. The interface energy is against the bulk semiconductor and the strained contact, whose strain energy is the learned potential's, at the chemical potentials given, which are in the middle of any range that is left free, and against the pure element for any added atoms. That with no reservoir has each cell at the potentials that favour it least, of those that the two crystals allow. A relaxation has settled once its forces are under 0.12 eV/Å and the next step promises under 0.03 eV, or once they are under 0.35 eV/Å and two steps have gained under 0.03 eV.", "check_against_measurements": {"summary": "This method failed its comparison with measurements on such contacts. Against 47 published barriers of cleanly laid contacts on III–V crystals, nearly all pure metals and two on an antimony-covered face, it was 0.30 eV off (root mean square), and 0.19 eV too low on average. The difference between two contacts on one crystal was 0.22 eV off, which is worse than the 0.17 eV of predicting none, though the difference between two semiconductors under one metal did beat that. These compounds, the ordered alloys and interface energies are unchecked. So these values are this method's, and aren't known to be a real contact's.", "properties": {}}, "notes": ["on this polar face the barrier is rough, as the potential's slope in the semiconductor's middle is followed in a straight line to the face", "every interface is clean and at 0 K; the search lets the outer 3 to 4 Å of each crystal mix, which for a reactive metal can take up most or all of the contact, as that may be only 11 Å thick", "the search is short and can miss the lowest arrangement, and the barriers have no image lowering or band bending", "the k-mesh is shifted to leave out the zone's centre, so states at a band's very edge aren't sampled; a negative barrier means that the Fermi level lies in the band, and its size is rough", "VASP supplied the band edges' small steps from the k-mesh to the true extrema, and the spin–orbit shift", "the search could add or remove outer atoms, so the element that meets the contact needn't be the one that usually ends this face", "the comparison with measurements above has no II–VI crystal; in a separate one, electron barriers on ZnS, ZnTe and CdTe were nearly 0.4 eV too low"], "caution": "Some of these results are doubtful; see the notes after them.", "electron_barrier_eV": 0.22, "hole_barrier_eV": 1.94, "hse06_band_gap_eV": 2.16, "interface_energy_J_per_m2": -1.23, "interface_energy_with_no_reservoir_J_per_m2": 0.97, "values_are": "means over the cells", "cells_without_a_result": 0, "barrier_standard_error_eV": 0.14, "barrier_standard_error_is": "from the 0.14 eV by which such a contact's cells usually scatter", "chemical_potentials_against_the_elements_eV": {"Cd": -0.81, "S": -0.81, "Sc": -1.2, "Pd": -0.6, "Ga": -1.2}, "cells": [{"contact_face": "(111)", "contact_strains_percent": [-6.9, -6.9], "area_angstrom2": 45.2, "formula": "Cd20Ga9Pd20S25Sc13", "electron_barrier_eV": 0.22, "hole_barrier_eV": 1.94, "interface_energy_J_per_m2": -1.23, "rough_electron_barrier_at_the_opposite_face_eV": -0.26, "k_mesh": [4, 4, 1], "largest_force_eV_per_angstrom": 0.073, "relaxation_settled": true, "thickest_mixed_layer_angstrom": 1.8, "contact_atoms": 42, "contact_atoms_over_3.6_angstrom_from_the_semiconductors": 29, "structure_from_the_learned_potential": {"lattice_angstrom": [[0.0, 7.223, 0.0], [-6.256, -3.612, 0.0], [-2.275, -1.791, 39.82]], "species": ["Ga", "Ga", "Ga", "Pd", "Pd", "Pd", "Sc", "Sc", "Pd", "Sc", "S", "Pd", "S", "S", "Cd", "Sc", "Cd", "S", "S", "S", "Cd", "Cd", "Cd", "S", "S", "S", "Cd", "Cd", "Cd", "S", "S", "S", "Cd", "Cd", "Cd", "S", "S", "S", "Cd", "Cd", "Cd", "S", "S", "S", "Cd", "Cd", "Cd", "S", "S", "S", "Cd", "Cd", "Cd", "S", "S", "S", "S", "Sc", "Sc", "Sc", "Pd", "Pd", "Pd", "Ga", "Ga", "Ga", "Pd", "Pd", "Pd", "Sc", "Sc", "Sc", "Pd", "Pd", "Pd", "Ga", "Ga", "Ga", "Pd", "Pd", "Pd", "Sc", "Sc", "Sc", "Pd", "Pd", "Pd"], "cartesian_positions_angstrom": [[-2.073, 1.67, -17.017], [-5.913, 1.654, -16.839], [-4.013, -1.615, -16.881], [-1.919, -0.623, -15.878], [-3.934, 2.939, -15.889], [-6.167, -0.678, -15.751], [-4.189, 0.534, -14.686], [-2.039, 4.409, -14.27], [-1.868, 1.735, -14.334], [-5.753, 3.791, -14.156], [-1.794, -0.472, -13.115], [-6.185, -0.638, -12.907], [-5.073, 1.476, -12.502], [-4.172, 4.702, -12.373], [-2.309, 3.015, -11.479], [-3.721, -0.236, -11.437], [-0.406, 0.989, -11.106], [-2.122, 3.623, -8.909], [-4.151, -0.01, -8.98], [-0.017, 0.0, -8.85], [-4.16, 2.415, -8.03], [-0.046, 2.439, -8.012], [-2.1, 5.998, -8.008], [-6.256, -1.204, -5.5], [-2.085, 6.019, -5.5], [-4.17, 2.408, -5.5], [-4.17, 0.0, -4.666], [0.0, 0.0, -4.666], [-2.085, 3.612, -4.666], [-4.17, 0.0, -2.112], [0.0, 0.0, -2.112], [-2.085, 3.612, -2.112], [-6.256, -1.204, -1.277], [-2.085, 6.019, -1.277], [-4.17, 2.408, -1.277], [-6.256, -1.204, 1.277], [-2.085, 6.019, 1.277], [-4.17, 2.408, 1.277], [-4.17, 0.0, 2.112], [0.0, 0.0, 2.112], [-2.085, 3.612, 2.112], [-4.17, 0.0, 4.666], [0.0, 0.0, 4.666], [-2.085, 3.612, 4.666], [-6.256, -1.204, 5.5], [-2.085, 6.019, 5.5], [-4.17, 2.408, 5.5], [-2.129, -1.183, 8.06], [-4.124, 2.43, 8.06], [-6.256, -1.264, 8.06], [-4.225, 0.027, 8.854], [-2.028, 3.639, 8.861], [-6.254, 3.542, 8.864], [-0.007, 4.812, 10.77], [-3.762, -0.242, 11.538], [-2.509, 3.376, 11.541], [-0.01, 0.473, 11.542], [-0.006, 2.794, 12.28], [-4.512, 2.206, 12.287], [-1.754, 5.821, 12.287], [-4.079, -0.06, 13.989], [-2.175, 3.566, 13.993], [-6.264, -3.548, 13.992], [-0.013, 4.82, 14.644], [-2.095, 1.184, 14.844], [-4.164, 4.804, 14.849], [-2.012, 5.964, 15.601], [-0.005, 2.486, 15.432], [-4.254, 2.352, 15.518], [-4.062, -0.094, 16.818], [-6.243, 3.815, 16.827], [-2.212, 3.488, 16.817], [0.008, 4.848, 17.55], [-2.152, 1.177, 18.29], [-4.111, 4.785, 18.275], [-1.969, 5.974, 18.8], [-4.287, 2.365, 18.876], [-0.004, 2.5, 18.65], [-4.276, -0.031, 19.72], [-0.004, 7.377, 19.78], [-1.992, 3.586, 19.71], [-6.294, 1.467, 20.977], [-2.307, 1.074, 21.104], [-3.945, 4.701, 21.092], [-2.059, 5.99, 22.748], [-4.18, 2.422, 22.66], [-0.025, 2.45, 21.484]]}, "structure_relaxed_in_r2scan": {"lattice_angstrom": [[0.0, 7.223, 0.0], [-6.256, -3.612, 0.0], [-2.266, -1.803, 39.83]], "species": ["Ga", "Ga", "Ga", "Pd", "Pd", "Pd", "Sc", "Sc", "Pd", "Sc", "S", "Pd", "S", "S", "Cd", "Sc", "Cd", "S", "S", "S", "Cd", "Cd", "Cd", "S", "S", "S", "Cd", "Cd", "Cd", "S", "S", "S", "Cd", "Cd", "Cd", "S", "S", "S", "Cd", "Cd", "Cd", "S", "S", "S", "Cd", "Cd", "Cd", "S", "S", "S", "Cd", "Cd", "Cd", "S", "S", "S", "S", "Sc", "Sc", "Sc", "Pd", "Pd", "Pd", "Ga", "Ga", "Ga", "Pd", "Pd", "Pd", "Sc", "Sc", "Sc", "Pd", "Pd", "Pd", "Ga", "Ga", "Ga", "Pd", "Pd", "Pd", "Sc", "Sc", "Sc", "Pd", "Pd", "Pd"], "cartesian_positions_angstrom": [[-2.046, 1.731, -17.012], [-5.993, 1.674, -16.84], [-4.111, -1.57, -16.854], [-2.011, -0.553, -15.881], [-3.975, 2.901, -15.894], [-6.28, -0.652, -15.758], [-4.272, 0.546, -14.652], [-2.161, 4.432, -14.326], [-1.986, 1.807, -14.228], [-5.786, 4.033, -14.289], [-1.709, -0.563, -13.224], [-6.228, -0.592, -12.947], [-4.973, 1.391, -12.356], [-4.202, 4.724, -12.363], [-2.412, 2.851, -11.548], [-3.527, -0.261, -11.427], [-0.408, 0.936, -11.118], [-2.074, 3.62, -8.963], [-4.108, -0.052, -8.958], [0.049, -0.032, -8.815], [-4.084, 2.384, -8.058], [-0.019, 2.419, -8.043], [-2.051, 5.97, -8.021], [-6.256, -1.204, -5.5], [-2.085, 6.019, -5.5], [-4.17, 2.408, -5.5], [-4.17, 0.0, -4.666], [0.0, 0.0, -4.666], [-2.085, 3.612, -4.666], [-4.17, 0.0, -2.112], [0.0, 0.0, -2.112], [-2.085, 3.612, -2.112], [-6.256, -1.204, -1.277], [-2.085, 6.019, -1.277], [-4.17, 2.408, -1.277], [-6.256, -1.204, 1.277], [-2.085, 6.019, 1.277], [-4.17, 2.408, 1.277], [-4.17, 0.0, 2.112], [0.0, 0.0, 2.112], [-2.085, 3.612, 2.112], [-4.17, 0.0, 4.666], [0.0, 0.0, 4.666], [-2.085, 3.612, 4.666], [-6.256, -1.204, 5.5], [-2.085, 6.019, 5.5], [-4.17, 2.408, 5.5], [-2.123, -1.184, 8.044], [-4.13, 2.428, 8.044], [-6.255, -1.253, 8.043], [-4.215, 0.023, 8.897], [-2.036, 3.635, 8.895], [-6.254, 3.554, 8.898], [0.021, 4.796, 10.728], [-3.725, -0.266, 11.527], [-2.492, 3.344, 11.527], [0.018, 0.473, 11.529], [0.029, 2.799, 12.282], [-4.504, 2.176, 12.284], [-1.71, 5.794, 12.267], [-3.994, -0.104, 13.995], [-2.187, 3.543, 13.974], [-6.243, -3.518, 13.981], [0.028, 4.787, 14.538], [-2.083, 1.195, 14.926], [-4.162, 4.802, 14.926], [-1.94, 5.934, 15.525], [0.004, 2.505, 15.426], [-4.274, 2.339, 15.468], [-3.997, -0.129, 16.831], [-6.256, 3.81, 16.862], [-2.266, 3.504, 16.837], [0.008, 4.814, 17.458], [-2.184, 1.178, 18.337], [-4.11, 4.803, 18.371], [-1.912, 5.96, 18.797], [-4.351, 2.382, 18.88], [-0.025, 2.507, 18.559], [-4.374, -0.002, 19.747], [-0.034, 7.451, 19.887], [-1.982, 3.581, 19.762], [-6.321, 1.475, 20.997], [-2.372, 1.116, 21.092], [-3.959, 4.758, 21.127], [-2.073, 5.977, 22.749], [-4.275, 2.484, 22.624], [-0.054, 2.492, 21.647]]}}], "notes_on_the_results": {"notes": ["in cell 1 the two interfaces together are rich in the semiconductor's anions, as the search could choose among a face's endings and add atoms; a real contact with fewer to draw on could have another barrier", "in its cell the two crystals have mixed, so the interface isn't abrupt: the barrier there is that of the mixed layer found, and not of the contact's own crystal and face, and the interface energy includes the heat of that reaction, as far as this thin cell and short search let it go", "the search could add or remove atoms at the chemical potentials given, as if from a reservoir, and the interface energy includes what that gained; had the two crystals been their only source, with pure elements left over, the same cells would give 0.97 J/m², or less if those elements reacted in turn", "the calculated gap is 0.2 to 0.4 eV narrower than the measured one"]}, "run_times": ["structure search with the learned potential PET-MAD (87 atoms): 432 s on 16 vCPUs (AMD EPYC).", "r²SCAN relaxation in our DFT code (87 atoms): 124 s on 16 vCPUs (AMD EPYC).", "r²SCAN single point in our DFT code (87 atoms): 267 s on 16 vCPUs (AMD EPYC)."]}